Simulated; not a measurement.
{"material": "amorphous Pr₁O₁.₂₉N₀.₁₄ on 4H-SiC", "family": "amorphous insulators on GaN and silicon carbide", "design": {"channel": "4H-SiC", "host": "Pr", "guest": null, "share": 0.2, "nitrogen": 0.1}, "what": "band alignment of amorphous Pr₁O₁.₂₉N₀.₁₄ on 4H-SiC(0001)", "method": "The line-up is the mean of 10 stacks in r²SCAN, and the insulator's edges are the median of 6 vibrating cells in dielectric-dependent PBE0. All were quenched with the learned potential PET-MAD. The channel's edges are HSE06's, with spin–orbit coupling. The code is our DFT code, but for the channel's lattice and spin–orbit shift and the permittivity, which are VASP's. The interfaces are abrupt, with no interlayer. A stack has a gap if r²SCAN gives it over 0.3 eV at its one k-point. The others are averaged in, and the barriers are unsound if they are the majority. The optical permittivity is from r²SCAN in VASP.", "check_against_measurements": {"summary": "Barriers for holes were compared with 18 photoemission values from three groups, mostly of simple oxides on GaN. A change of insulator within one group's values was 0.63 eV off, against 1.03 eV for predicting no change, but among the metal oxides alone it was hardly better than predicting no change. Barriers for electrons failed the same check (1.6 eV off, no better than no change), and oxynitrides, the interface's own dipole and the other properties are unchecked.", "properties": {"barrier for holes": {"bar": "missed, with an error in a change of 0.63 eV, where 0.5 was allowed and predicting no change gives 1.03", "least_change_taken_as_resolved": "0.65 eV"}}, "failed": {"barrier for electrons": "an error in a change of 1.63 eV, against a bar of 0.50 and 1.60 for predicting no change"}}, "known_limit": "Against 12 measured cases on GaN and SiC, ten of this method's conduction edges were within about 0.8 eV, as often high as low. MgO's was about 3 eV too low, and that of an oxide of Al and Ti 1.5 eV too high. So a change in the barrier for electrons between insulators was no better than predicting none. Where our DFT code holds a lanthanide's 4f shell in the core, it uses pslibrary's PAW files with an added f projector. That projector was set by agreement with VASP, so a repeat in VASP isn't wholly independent.", "caveats": ["The learned potential treated Pr as La. DFT has Pr with its 4f shell in the core, so the edges leave out any 4f levels.", "By our own rule, a cell is partly crystallised if its cations' strongest Bragg peak is over half a perfect crystal's. Glassy ones have 0.15 to 0.4 of it, and some lie between.", "The hybrid's gaps of these glasses can miss those of real films by about 2 eV either way. Silica's is 9.9 eV against a measured 8.9 (Afanas'ev and Stesmans, 2000), and MgO's barriers on GaN are 2.3 eV for holes and 0.1 for electrons, against a measured 1.2 and 2.8 (Supardan and colleagues, 2019)."], "percent_of_stacks_with_a_gap": 100.0, "channel_gap_ev": 3.137, "values": {"electron_barrier_ev": -0.341, "hole_barrier_ev": 0.876, "insulator_gap_ev": 3.672, "density_g_cm3": 6.132, "optical_permittivity": 4.596}, "standard_errors_of_sampling": {"electron_barrier_ev": 0.193, "hole_barrier_ev": 0.166, "insulator_gap_ev": 0.2, "density_g_cm3": 0.07, "optical_permittivity": 0.099}, "partly_crystallised_but_counted_with_the_rest": {"stacks": "3 of 10", "cells_of_the_glass": "0 of 6"}, "definitions": "The barrier for holes is the channel's valence edge less the insulator's, and that for electrons is the insulator's conduction edge less the channel's. By our own rule, the glass's valence edge passes over one filled level for every 20 anions, which in oxides usually puts it 0.2 to 0.7 eV under the highest, and with nitrogen can put it further. Its conduction edge passes over up to as many empty levels that are spread over fewer than ten atoms.", "run_times": ["r²SCAN and HSE06 on the channel's crystal in our DFT code (8 atoms): 8 s on 16 vCPUs (Intel Xeon).", "melt, quench and vibrations of the glass with PET-MAD, 6 runs (92 atoms): 1,546 to 1,641 s each on 4 vCPUs (AMD EPYC).", "r²SCAN relaxation of the glass in our DFT code, 6 runs (92 atoms): 495 to 976 s each on 16 vCPUs (Intel Xeon).", "levels of the glass in our DFT code, once with HSE06 and twice with dielectric-dependent PBE0, 6 runs (92 atoms): 332 to 508 s each on 16 vCPUs (AMD EPYC, Intel Xeon).", "melt and quench of the insulator on the channel with PET-MAD, 10 runs (267 atoms): 867 to 1,894 s each on 16 vCPUs (AMD EPYC, Intel Xeon).", "r²SCAN relaxation of the stack in our DFT code, 10 runs (363 atoms): 298 to 658 s each on 16 vCPUs (AMD EPYC, Intel Xeon)."]}